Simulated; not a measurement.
{"formula": "C8H4ClNO2Te", "space_group": "P2_1/c", "property": "Bader charges", "method": {"name": "r²SCAN+rVV10, with Bader's analysis of the density", "program": "our DFT code", "known_error": "In our tests on over 100 crystals, our DFT code's and VASP's mean charges of an element differed by 0.01 e in the median, and by about 0.3 e at most, in perchlorates, where our DFT code's match a calculation with all the electrons."}, "notes": ["Sites are numbered by element in the order of the structure's list, and are given only where an element's atoms differ by 0.05 e or more.", "A Bader charge is not an oxidation state: in a salt it's usually smaller, and in an alloy it also counts how the atoms share the space.", "Our own script averages the atoms' charges, and gives any maximum of the density on a bond between two like atoms of a non-metal or metalloid to those atoms.", "The values leave out spin–orbit coupling.", "The remaining notes are on the crystal's structure and ground state.", "Without spin–orbit coupling, a narrow gap in r²SCAN+rVV10 of a compound of Sb, Te, Hg or Tl can be too wide as well as too narrow."], "structure": {"cell": {"a": 9.817, "b": 8.81, "c": 9.929, "beta": 100.73}, "sites": [["C", "4e", 0.0795, 0.147, 0.1745], ["C", "4e", 0.0966, 0.2049, 0.6423], ["C", "4e", 0.1581, 0.0625, 0.0938], ["C", "4e", 0.1848, 0.5937, 0.5737], ["C", "4e", 0.2183, 0.1676, 0.0184], ["C", "4e", 0.2749, 0.6335, 0.4814], ["C", "4e", 0.3059, 0.1308, 0.9282], ["C", "4e", 0.3341, 0.5216, 0.4107], ["H", "4e", 0.0175, 0.1073, 0.246], ["H", "4e", 0.0578, 0.1007, 0.6771], ["H", "4e", 0.3517, 0.2177, 0.8735], ["H", "4e", 0.4029, 0.5534, 0.342], ["O", "4e", 0.1575, 0.6623, 0.1121], ["O", "4e", 0.1798, 0.1894, 0.5477], ["N", "4e", 0.1253, 0.6997, 0.6399], ["Te", "4e", 0.3019, 0.6366, 0.9744], ["Cl", "4e", 0.4733, 0.6624, 0.8153]], "relaxed_in": "r²SCAN+rVV10", "starting_structure": "a measured one from the Crystallography Open Database"}, "values": {"mean_charges_e": {"C": 0.15, "H": 0.12, "O": -0.91, "N": -0.4, "Te": 1.18, "Cl": -0.61}, "charges_of_unlike_sites_e": {"C1": 0.03, "C2": 0.44, "C3": 0.02, "C4": 0.56, "C5": 0.47, "C6": -0.4, "C7": 0.02, "C8": 0.04, "O1": -0.65, "O2": -1.16}, "mean_basin_volumes_Å3": {"C": 10.1, "H": 6.1, "O": 14.2, "N": 13.0, "Te": 30.9, "Cl": 32.3}}, "ground_state": {"method": "r²SCAN+rVV10", "program": "our DFT code", "energy_above_hull_meV_per_atom": 429, "magnetic_order": "none"}, "run_times": {"this_property": ["Our DFT code, r²SCAN+rVV10 single point with Bader charges (68 atoms, 54 k-points): 73 s on 16 vCPUs (Intel Xeon)."]}}